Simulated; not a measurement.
{"material": "amorphous SiO₂/largely crystalline HfO₂ with an oxide layer of 75% Y and 25% Ge", "family": "dipole layers between amorphous silica and largely crystalline hafnia", "design": {"dopant": "Y", "codopant": "Ge", "share": 25}, "added_cations_1e14_per_cm2": {"Ge": 1.81, "Y": 5.44}, "method": "Learned potentials made this structure. NEP89 quenched the two films, and PET-MAD relaxed them, and then, with every mass set to 25 u, melted the middle of the stack at 5000 K, held it at 3200 K for 4.5 ps, cooled it to 1400 K in 9 ps and then to 100 K, and relaxed it. r²SCAN at 500 eV (PAW, Γ point, dipole correction) then relaxed it for up to 12 steps, towards 0.12 eV/Å. Atoms tagged 0 stayed where the potentials put them, and those tagged 2 moved as one body. The undoped stacks' and crystalline oxides' values were calculated beforehand in the DFT code, with the same PAW files. A threshold shift is the vacuum step of a blank, which is the same stack with a layer of HfO₂, less this stack's.", "check_against_measurements": "This method missed its check: for six elements, differences between mean shifts were 0.32 V off, where 0.25 was allowed and predicting no change gives 0.44. That supports a large change's direction, and not its size. The other quantities are unchecked. No measured shift was compared for Ge. Measured with Y alone, in other stacks: −0.14 V for 0.1 nm of its oxide, and −0.22 V for 0.7 nm (Zheng et al., IEEE Transactions on Electron Devices, 2022).", "limits": "There is no silicon channel, gate metal or fixed charge, and the layer was put at the interface by hand. The potentials have no explicit long-range electrostatics. PET-MAD's energies favour large dipoles more than r²SCAN's do, so it probably exaggerates differences between layers. The slab's free faces can set its gap. The melt's height is fixed by an assumed volume for each oxide, which the added thickness mostly repeats.", "note": "This is one small glass. Its step scatters from glass to glass by 0.6 to 1.2 V, depending on the layer, so only the mean of many is a prediction. A state's shares are as the DFT code divides it among the atoms, and another division would give other shares.", "zero_of_the_shifts": "The blank only adds HfO₂ to HfO₂, which should shift nothing, yet its vacuum step lies 0.26 ± 0.05 V from that of the stack with no layer, for an unknown cause. So the zero of these shifts is unsure by about that much, and those from the blank were mostly more negative than the measured ones.", "threshold_shift_of_all_cells_V": {"mean": -0.322, "standard_error": 0.075, "cells": 128, "mean_from_the_stack_with_no_layer": -0.057}, "r2SCAN": {"vacuum_step_hafnia_less_silica_eV": -2.021, "slab_gap_eV": 3.36, "highest_filled_state_shares": {"Si": 0.02, "O": 0.93, "Hf": 0.04, "Y": 0.01, "Ge": 0.0}, "lowest_empty_state_shares": {"Si": 0.0, "O": 0.53, "Hf": 0.19, "Y": 0.02, "Ge": 0.26}, "threshold_shift_V": 0.188, "largest_force_left_eV_per_angstrom": 0.115, "dopants": {"Ge": {"effective_coordination_number": 4.33, "oxygen_bond_angstrom": 1.803, "share_of_its_oxygens_on_Si": 0.44, "share_of_its_oxygens_on_Hf": 0.44}, "Y": {"effective_coordination_number": 4.98, "oxygen_bond_angstrom": 2.251, "share_of_its_oxygens_on_Si": 0.52, "share_of_its_oxygens_on_Hf": 0.52}}, "Si_O_Si_bridges": 40, "oxygens_on_one_Si": 16, "O_O_bonds": 0}, "structure_from_the_learned_potentials": {"cell_angstrom": [10.5, 10.5, 29.0], "elements": "Si O O O O Si O Si O O O O O O O O Si O O O O Si Si O Si Si Si Si O O O O O O O O O Si O O O Si Si O O O Si O Si Si Si Si O O Si O O O O O O O Si Si O O Si Si O Si O O Hf O O O Hf O O Hf O Hf Hf Hf O O O Hf Hf Hf O O O O O O O O O O O Hf O Hf Hf O O O Hf Hf O Hf O Hf O O O O O Hf Hf O O O O O Hf O O O O Hf Hf O Hf O O O O O O O Hf Hf O O O O O O Y O O Y O O Y Y O O Ge O Y Ge Y", "tags": "111110011001101000000000011101110111111111001001100110110110101100000001212111111121211212121212122122221121111111212222212221112212211122221222111111111111111111111", "positions_angstrom": [[2.781, 0.096, 11.118], [8.97, 3.381, 10.861], [9.8, 9.357, 12.716], [3.664, 6.613, 11.12], [4.14, 0.022, 10.293], [8.188, 0.898, 6.695], [1.486, 5.811, 5.047], [3.094, 1.9, 13.636], [2.252, 4.244, 11.327], [5.612, 6.841, 7.043], [10.018, 4.666, 8.306], [0.586, 2.15, 11.596], [3.92, 7.269, 18.099], [2.063, 1.444, 7.666], [8.628, 8.999, 10.352], [3.98, 1.221, 5.718], [5.26, 0.381, 6.289], [0.76, 6.857, 7.362], [5.217, 0.581, 7.889], [10.128, 4.132, 5.799], [8.543, 2.496, 7.022], [6.962, 6.324, 7.842], [1.515, 7.2, 5.956], [6.756, 0.891, 5.883], [4.861, 9.972, 8.997], [2.203, 5.842, 11.057], [9.752, 1.975, 10.661], [6.198, 8.942, 13.446], [9.312, 0.175, 5.721], [4.544, 2.514, 14.212], [0.004, 4.5, 12.692], [5.234, 4.79, 12.904], [3.102, 7.544, 6.169], [1.604, 6.643, 12.362], [2.781, 0.658, 14.58], [3.054, 1.382, 12.086], [6.243, 9.381, 9.582], [3.206, 4.437, 16.503], [1.627, 0.099, 9.972], [10.284, 1.635, 9.154], [6.467, 5.72, 9.264], [8.256, 3.722, 15.089], [1.259, 4.335, 5.76], [4.125, 8.691, 8.304], [1.501, 5.947, 9.616], [7.865, 5.227, 6.976], [2.407, 1.551, 6.036], [10.337, 1.0, 14.549], [1.212, 3.454, 12.279], [0.943, 5.465, 8.183], [9.067, 4.085, 7.055], [7.734, 9.141, 9.008], [8.47, 3.212, 13.537], [0.387, 9.993, 7.586], [8.628, 9.838, 11.775], [7.184, 7.77, 13.992], [1.448, 0.438, 5.34], [8.789, 0.866, 11.249], [9.182, 5.039, 15.326], [7.754, 7.709, 8.274], [2.021, 3.149, 13.655], [8.077, 10.421, 8.041], [8.868, 4.187, 12.286], [5.254, 4.057, 14.296], [0.643, 8.482, 5.403], [5.111, 9.277, 5.964], [0.287, 9.986, 5.962], [4.492, 8.036, 6.847], [2.027, 2.975, 5.302], [0.948, 0.635, 8.587], [1.867, 4.512, 7.263], [2.141, 5.673, 16.372], [8.474, 9.681, 22.415], [0.692, 9.805, 19.75], [4.594, 9.674, 23.901], [8.671, 2.606, 20.227], [10.062, 1.015, 19.843], [5.78, 1.332, 17.886], [8.734, 8.166, 18.233], [2.162, 6.154, 18.607], [2.507, 9.316, 12.115], [4.732, 7.861, 19.816], [0.64, 0.92, 23.512], [4.718, 0.969, 19.656], [7.359, 0.932, 22.132], [8.801, 6.248, 20.229], [1.159, 7.855, 18.267], [5.891, 0.927, 23.526], [10.206, 7.907, 19.833], [3.231, 6.165, 22.421], [6.118, 9.41, 19.214], [1.785, 9.667, 23.939], [6.008, 2.624, 20.072], [4.594, 6.169, 23.903], [5.979, 6.25, 19.911], [1.786, 6.165, 23.94], [3.173, 0.928, 18.297], [7.039, 6.181, 23.953], [1.789, 2.666, 23.939], [8.466, 0.693, 18.373], [4.644, 4.425, 21.938], [0.642, 7.918, 23.516], [4.64, 0.922, 21.94], [0.641, 4.418, 23.515], [2.067, 2.687, 18.556], [8.424, 2.554, 16.27], [4.597, 2.677, 23.895], [1.014, 4.433, 18.38], [8.286, 7.982, 15.587], [1.806, 9.801, 17.897], [3.437, 6.132, 20.294], [7.355, 2.688, 18.481], [0.769, 6.197, 20.122], [10.072, 4.437, 19.839], [9.887, 0.932, 21.928], [3.481, 2.7, 20.144], [9.891, 7.926, 21.933], [4.644, 7.917, 21.943], [9.844, 9.681, 23.886], [5.89, 4.427, 23.528], [8.477, 6.181, 22.421], [6.178, 4.285, 18.169], [7.362, 7.929, 22.135], [7.04, 2.679, 23.948], [7.036, 9.679, 23.945], [8.711, 9.63, 20.332], [4.943, 4.422, 19.784], [6.7, 7.235, 16.656], [2.113, 0.918, 22.124], [9.845, 6.176, 23.894], [0.606, 9.823, 16.399], [8.475, 2.682, 22.417], [3.23, 9.668, 22.422], [3.709, 9.641, 20.235], [9.633, 0.815, 16.265], [0.559, 1.326, 17.97], [9.888, 4.429, 21.932], [2.117, 7.916, 22.131], [7.361, 4.434, 22.137], [2.113, 4.417, 22.126], [0.742, 2.637, 20.152], [9.847, 2.677, 23.888], [5.892, 7.925, 23.53], [3.229, 2.669, 22.417], [2.955, 7.648, 14.296], [5.414, 9.57, 14.738], [5.113, 8.086, 12.509], [10.192, 7.692, 14.993], [2.73, 2.908, 16.486], [6.634, 3.962, 15.124], [6.104, 6.092, 11.35], [7.122, 9.852, 12.48], [8.013, 5.491, 12.115], [0.878, 9.656, 14.134], [4.346, 4.884, 15.441], [3.452, 9.412, 16.748], [4.432, 0.719, 16.103], [4.507, 7.674, 15.95], [8.25, 9.869, 16.005], [8.743, 4.284, 18.365], [7.798, 9.582, 18.788], [3.57, 4.503, 18.159], [7.488, 6.059, 18.346], [3.281, 7.737, 12.571], [0.647, 5.919, 14.549]]}, "structure_after_r2SCAN": {"cell_angstrom": [10.5, 10.5, 29.0], "elements": "Si O O O O Si O Si O O O O O O O O Si O O O O Si Si O Si Si Si Si O O O O O O O O O Si O O O Si Si O O O Si O Si Si Si Si O O Si O O O O O O O Si Si O O Si Si O Si O O Hf O O O Hf O O Hf O Hf Hf Hf O O O Hf Hf Hf O O O O O O O O O O O Hf O Hf Hf O O O Hf Hf O Hf O Hf O O O O O Hf Hf O O O O O Hf O O O O Hf Hf O Hf O O O O O O O Hf Hf O O O O O O Y O O Y O O Y Y O O Ge O Y Ge Y", "tags": "111110011001101000000000011101110111111111001001100110110110101100000001212111111121211212121212122122221121111111212222212221112212211122221222111111111111111111111", "positions_angstrom": [[2.765, 0.063, 11.065], [8.96, 3.387, 10.729], [9.789, 9.301, 12.634], [3.721, 6.539, 11.048], [4.137, 0.039, 10.276], [8.188, 0.898, 6.695], [1.486, 5.811, 5.047], [3.07, 1.839, 13.56], [2.33, 4.177, 11.268], [5.612, 6.841, 7.043], [10.018, 4.666, 8.306], [0.572, 2.138, 11.496], [4.001, 7.072, 17.842], [2.063, 1.444, 7.666], [8.639, 8.982, 10.31], [3.98, 1.221, 5.718], [5.26, 0.381, 6.289], [0.76, 6.857, 7.362], [5.217, 0.581, 7.889], [10.128, 4.132, 5.799], [8.543, 2.496, 7.022], [6.962, 6.324, 7.842], [1.515, 7.2, 5.956], [6.756, 0.891, 5.883], [4.861, 9.972, 8.997], [2.259, 5.775, 11.007], [9.735, 1.978, 10.575], [6.227, 8.921, 13.29], [9.312, 0.175, 5.721], [4.562, 2.422, 14.025], [0.05, 4.474, 12.548], [5.331, 4.702, 12.746], [3.102, 7.544, 6.169], [1.66, 6.589, 12.295], [2.803, 0.55, 14.449], [2.975, 1.367, 12.007], [6.241, 9.377, 9.58], [3.286, 4.256, 16.278], [1.597, 0.055, 9.952], [10.274, 1.639, 9.083], [6.48, 5.695, 9.248], [8.297, 3.6, 14.929], [1.259, 4.335, 5.76], [4.125, 8.691, 8.304], [1.518, 5.917, 9.605], [7.865, 5.227, 6.976], [2.407, 1.551, 6.036], [10.451, 0.885, 14.343], [1.249, 3.401, 12.18], [0.943, 5.465, 8.183], [9.067, 4.085, 7.055], [7.727, 9.141, 8.988], [8.545, 3.159, 13.371], [0.387, 9.993, 7.586], [8.642, 9.843, 11.701], [7.187, 7.685, 13.743], [1.448, 0.438, 5.34], [8.792, 0.866, 11.177], [9.177, 4.941, 15.229], [7.754, 7.709, 8.274], [2.003, 3.1, 13.597], [8.077, 10.421, 8.041], [8.917, 4.182, 12.152], [5.313, 3.931, 14.113], [0.643, 8.482, 5.403], [5.111, 9.277, 5.964], [0.287, 9.986, 5.962], [4.492, 8.036, 6.847], [2.027, 2.975, 5.302], [0.948, 0.635, 8.587], [1.867, 4.512, 7.263], [2.181, 5.452, 16.162], [8.575, 9.446, 22.141], [0.772, 9.591, 19.496], [4.694, 9.439, 23.627], [8.765, 2.373, 19.975], [10.154, 0.795, 19.578], [5.859, 1.112, 17.669], [8.857, 7.93, 17.941], [2.255, 5.953, 18.366], [2.524, 9.256, 12.026], [4.847, 7.639, 19.542], [0.74, 0.685, 23.238], [4.794, 0.762, 19.408], [7.46, 0.697, 21.858], [8.896, 6.02, 19.942], [1.248, 7.644, 18.01], [5.992, 0.692, 23.252], [10.294, 7.682, 19.558], [3.332, 5.93, 22.147], [6.23, 9.136, 18.889], [1.885, 9.432, 23.665], [6.106, 2.406, 19.842], [4.694, 5.934, 23.629], [6.086, 6.03, 19.614], [1.887, 5.93, 23.666], [3.238, 0.723, 18.074], [7.14, 5.946, 23.679], [1.889, 2.431, 23.665], [8.548, 0.476, 18.12], [4.744, 4.19, 21.664], [0.742, 7.683, 23.242], [4.74, 0.687, 21.666], [0.741, 4.183, 23.241], [2.148, 2.474, 18.32], [8.49, 2.383, 16.044], [4.697, 2.442, 23.62], [1.113, 4.218, 18.143], [8.355, 7.799, 15.314], [1.884, 9.588, 17.649], [3.544, 5.913, 20.032], [7.444, 2.458, 18.254], [0.866, 5.986, 19.872], [10.167, 4.222, 19.577], [9.987, 0.697, 21.654], [3.579, 2.498, 19.884], [9.992, 7.691, 21.658], [4.744, 7.682, 21.669], [9.944, 9.446, 23.612], [5.991, 4.192, 23.254], [8.578, 5.946, 22.147], [6.272, 4.047, 17.916], [7.462, 7.694, 21.861], [7.14, 2.444, 23.674], [7.137, 9.444, 23.671], [8.784, 9.388, 20.048], [5.048, 4.213, 19.523], [6.787, 7.056, 16.404], [2.214, 0.682, 21.85], [9.946, 5.94, 23.62], [0.67, 9.641, 16.175], [8.576, 2.447, 22.143], [3.33, 9.433, 22.148], [3.82, 9.417, 19.969], [9.715, 0.658, 16.026], [0.626, 1.153, 17.713], [9.989, 4.194, 21.658], [2.218, 7.681, 21.857], [7.462, 4.199, 21.863], [2.214, 4.182, 21.852], [0.841, 2.406, 19.913], [9.948, 2.442, 23.614], [5.993, 7.69, 23.256], [3.33, 2.434, 22.143], [3.062, 7.57, 14.168], [5.482, 9.495, 14.613], [5.127, 8.119, 12.34], [10.274, 7.541, 14.774], [2.863, 2.71, 16.26], [6.676, 3.794, 14.958], [6.185, 6.102, 11.3], [7.143, 9.896, 12.405], [8.105, 5.514, 12.04], [0.954, 9.488, 13.947], [4.411, 4.773, 15.238], [3.529, 9.239, 16.54], [4.479, 0.574, 15.918], [4.63, 7.538, 15.745], [8.359, 9.672, 15.783], [8.845, 4.037, 18.117], [7.908, 9.343, 18.476], [3.671, 4.323, 17.914], [7.592, 5.821, 18.036], [3.33, 7.684, 12.447], [0.709, 5.766, 14.41]]}, "run_times": ["melt and quench of 2 cells with the learned potential PET-MAD, 64 runs (165 atoms): 2,286 to 6,324 s each on 4 vCPUs (AMD EPYC, Intel Xeon).", "r²SCAN relaxation, 128 runs (165 atoms): 93 to 1,275 s each on 16 vCPUs (AMD EPYC, Intel Xeon).", "HSE06 single point, 4 runs (165 atoms): 415 to 929 s each on 16 vCPUs (AMD EPYC, Intel Xeon)."]}